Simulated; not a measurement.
{"formula": "SrHfO3", "space_group": "I4/mcm", "property": "point defect", "of": {"defect": "Hf on Sr's site"}, "method": {"name": "r²SCAN supercell at one k-point, searched from several starting structures in PBEsol, relaxed in VASP, given its energies by single points in our DFT code, corrected for its size, and set against HSE06's band edges", "program": "VASP 6.6.1 for the supercells' structures, with our DFT code for their energies, our DFT code for the band edges and the permittivity, and pydefect 0.10.1 for the correction", "known_error": "This sort of defect wasn't checked systematically, but donors' levels deeper than 0.1 eV were 0.4 eV from measured ones on average, and anion vacancies' 0.6 eV; formation energies were 0.5 eV off for Schottky and Frenkel pairs, nearly all in halides, and a like calculation of neutral oxygen vacancies was 0.8 eV off. All those tests but the oxygen vacancies' had VASP's energies for the supercells, and not our DFT code's. The cells weren't relaxed again in our DFT code, which would usually change the energies only slightly. A capture's relaxation and emission peak are more sensitive to that."}, "notes": ["Charges from +2 to −2 were calculated, in a supercell of 60 atoms whose images lie 10.0 Å apart. There, at one mean-value k-point, away from Γ, VASP relaxed 19 defect structures with PBEsol, and then, with r²SCAN, the best at each charge that the defect held. A relaxation stops, often at its first step in the second functional, once it is predicted to gain under 4 meV more in the first or 8 meV in the second, and that gain is counted. One that runs out of steps may have up to 50 meV left. The size correction (after Kumagai and Oba) uses a static permittivity of 26 to 38 by axis.", "The remaining notes are on the crystal's structure and ground state.", "A real form can lie above another if it is made at high pressure or temperature. DFT can also misrank two forms, as r²SCAN puts rutile above anatase, and hcp Co above bcc.", "The gap in r²SCAN is typically 20 to 30% too narrow, by our tests.", "With spin–orbit coupling a gap in r²SCAN is usually too narrow, so it needn't be nearer the real one than the gap without."], "caution": "Some of these results are doubtful; see the notes after them.", "structure": {"cell": {"a": 5.742, "c": 8.295}, "sites": [["Sr", "4b", 0, 0.5, 0.25], ["Hf", "4c", 0, 0, 0], ["O", "4a", 0, 0, 0.25], ["O", "8h", 0.1958, 0.6958, 0]], "relaxed_in": "r²SCAN", "starting_structure": "a calculated one from the Materials Project"}, "values": {"host_band_gap_eV": 5.72, "stable_charges": [2, 1, 0, -1, -2], "transition_levels": [{"charges": "+2/+1", "above_valence_band_eV": 5.04, "below_conduction_band_eV": 0.68}, {"charges": "+1/0", "above_valence_band_eV": 5.25, "below_conduction_band_eV": 0.47}, {"charges": "0/-1", "above_valence_band_eV": 5.29, "below_conduction_band_eV": 0.43}, {"charges": "-1/-2", "above_valence_band_eV": 5.48, "below_conduction_band_eV": 0.24}], "formation_energy_with_fermi_level_at_valence_band_top_eV": {"+2": -6.88, "+1": -1.84, "0": 3.41, "-1": 8.7, "-2": 14.18}, "formation_energy_with_fermi_level_in_mid_gap_eV": -1.16, "growth_for_these_energies": {"favours_the_defect": "most", "chemical_potentials_from_elements_at_0_K_eV": {"Hf": -0.06, "Sr": -1.15}, "in_equilibrium_with": ["solid HfO₂ from the Materials Project", "solid Hf₆O (structure by analogy)"]}, "opposite_growth": {"chemical_potentials_from_elements_at_0_K_eV": {"Hf": -10.07, "Sr": -4.85}, "in_equilibrium_with": ["O₂ gas at 1000 K and 1 bar", "solid SrO from the Materials Project"], "adds_to_formation_energy_eV": 6.31}, "unpaired_electrons": {"+2": 0, "+1": 1, "0": 2, "-1": 1, "-2": 0}, "capture_of_a_carrier": {"charge_before": 1, "captures": "hole", "zero_phonon_line_eV": 5.04, "relaxation_energy_eV": 1.25, "mean_phonon_energy_meV": 47, "huang_rhys_factor": null, "classical_barrier_to_nonradiative_capture_eV": 2.88, "emission_peak_if_radiative_eV": 3.79, "emission_width_at_300_K_eV": 0.67}}, "ground_state": {"method": "r²SCAN", "program": "our DFT code", "energy_above_hull_meV_per_atom": 7, "magnetic_order": "none"}, "notes_on_the_results": {"notes": ["The perfect crystal gains by a distortion that a defect or a carrier set off in another calculation, so it is probably unstable at 0 K, and these numbers are for the undistorted form.", "Aligned by the mean electrostatic potential, HSE06's valence-band top lies 0.71 eV below r²SCAN's, and its conduction-band bottom 0.36 eV above r²SCAN's, whose gap is 4.66 eV with the supercell's settings. These values leave out spin–orbit coupling, which narrows the ground state's gap by 0.12 eV. Unless it is said below, a deep level stays put while those edges move, so its depth changes by that edge's shift.", "The formation energies and levels are from single points in our DFT code with r²SCAN, at the same k-point, on the structures that VASP relaxed: the perfect cell's and the defect's at charges of +2, +1, 0, −1 and −2. The elements' energies are our DFT code's too, as the chemical potentials are. The structures, the spins, the orbitals that decide which states count and the relaxation that follows a capture are VASP's. So are r²SCAN's own gap and band edges above, and the energy by which the perfect crystal traps a carrier, which therefore compares only roughly with the energies here.", "At a charge of +2, it has 6 O at 2.13 to 2.26 Å, where Sr had 8 O at 2.61 to 2.87 Å (of which 2 O are now 3.55 Å away), and lies 0.4 Å off the site, and one O atom has moved 0.8 Å towards the defect's site. At a charge of +1, with one unpaired electron and 80% of the atoms' spin on one Hf, it has 6 O at 2.11 to 2.38 Å, where Sr had 8 O at 2.61 to 2.87 Å (of which 3 O are now 3.68 to 3.78 Å away), and lies 0.9 Å off the site. At a charge of 0, with two unpaired electrons and 67% of the atoms' spin on one Hf, it has 6 O at 2.20 to 2.42 Å, where Sr had 8 O at 2.61 to 2.87 Å (of which 3 O are now 3.72 to 3.84 Å away), and lies 1.0 Å off the site. At a charge of −1, with one unpaired electron and 77% of the atoms' spin on one Hf, it has 5 O at 2.25 to 2.36 Å, where Sr had 8 O at 2.61 to 2.87 Å (of which 4 O are now 3.08 to 3.99 Å away), and lies 1.2 Å off the site. At a charge of −2, it has 4 O at 2.20 to 2.25 Å, where Sr had 8 O at 2.61 to 2.87 Å (of which 5 O are now 3.26 to 4.06 Å away), and lies 1.3 Å off the site.", "At a charge of +1 the defect can capture a hole from the valence-band top, which frees 5.04 eV. The atoms then move, and give 1.25 eV to phonons, so the emission peaks at 3.79 eV. Of that relaxation, 0.46 eV is the correction for the cell's size, mostly for the ions' polarisation beyond it. The motion and its forces are only those within the cell. By the forces that set off that motion, the phonons' mean energy is 47 meV, and so the Huang–Rhys factor is 27. That makes the band 0.57 eV wide at half its height in the cold, and 0.67 eV at 300 K. The two states' parabolas cross 2.9 eV up, which is the classical barrier to capture without light. Any error in HSE06's gap passes into these energies. Stiff modes rule the phonons' mean energy, and far softer ones may rule the atoms' motion, so that Huang–Rhys factor can't be trusted. The hole is taken from its band's edge, though by this method it first traps itself in this crystal, by 0.49 eV, which would lower the zero-phonon line by as much. In our tests in GaN, this method's emission peaks were 0.15 to 0.9 eV too low.", "Where Hf has a partly filled d or f shell, its levels are less sure, since r²SCAN misplaces such a shell. That near the conduction-band bottom, and at so high a charge, (−1/−2) may not lie in the gap at all, given the error of the correction for the cell's size.", "O₂ is taken as no richer than at 1000 K and 1 bar, and all else is at 0 K. With the Fermi level less than 3.44 eV above the valence-band top its energy is below zero, so it would form until it had pushed the Fermi level back.", "The level (−1/−2) lies inside r²SCAN's own conduction band, and would leave the gap if it moved with that edge to HSE06's. The charges +1, 0 and −1 are stable by 0.10 eV at most, which is within this method's error, so they may not all be stable. Each charge's spin was chosen in PBEsol, at a k-point that splits degenerate levels, so a higher one may be the true one. Places off the site weren't searched at a charge of +2, and so small an ion may lie lower at one. Only the nearest neighbours are listed, so longer bonds may be left out. HSE06 often makes so wide a gap too narrow, by a few tenths of an eV or, in the widest, by over 2 eV, so levels may lie further from one edge or both than is given, and one just inside the true gap may be missed. The edges' error also passes into the formation energies of charged states, and of those with a shallow or localised carrier.", "The remaining notes are on the crystal's structure and ground state.", "The crystal lies 7 meV per atom above another structure of this formula, one from the Materials Project in space group Pnma."]}, "run_times": {"this_property": ["Our DFT code, HSE06 single point with band energies (10 atoms, 75 k-points, bands at 2 k-points): 29 s on 16 vCPUs (AMD EPYC).", "Our DFT code, r²SCAN single point with band energies (10 atoms, 5×5×5 k-mesh, bands at 4 k-points): 9 s on 4 vCPUs (AMD EPYC).", "Our DFT code, r²SCAN DFPT Γ-point phonons, permittivity and Born charges with their ground state (10 atoms, 75 k-points, further k-points of its own for the field's response): 50 s on 4 vCPUs (Intel Xeon 6975P-C).", "pydefect, finite-size charge corrections, 19 runs: 1 to 3 s each on 4 vCPUs, summing to 43 s.", "Our DFT code, r²SCAN single point, 6 runs (60 atoms, 1 k-point): from 19 s to 2.0 min (spin-polarised) on 4 vCPUs (Intel Xeon), summing to 8.4 min.", "Its runs, timed or not, include those on the perfect crystal, and any on an element, but not those behind its hull of competing phases."]}}